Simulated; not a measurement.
{"formula": "Ca3AsCl3", "space_group": "Pm-3m", "property": "point defect", "of": {"defect": "Li on Ca's site"}, "method": {"name": "HSE06 supercell at one k-point, with the atoms held where r²SCAN+rVV10 left them after a search in PBEsol, and corrected for its size", "program": "VASP 6.6.1, with our DFT code for the band gap and the permittivities, and pydefect 0.10.1 for the correction", "known_error": "Only two deep acceptors' levels were checked, which were 0.06 and 0.13 eV deeper than measured; it binds localised holes less deeply than our study in r²SCAN, by up to 2 eV in the widest gaps."}, "notes": ["Only the nearest neighbours are listed, so longer bonds may be left out.", "The remaining notes are on the crystal's structure and ground state.", "The gap in r²SCAN+rVV10 is typically 20 to 30% too narrow, by our tests."], "caution": "Some of these results are doubtful; see the notes after them.", "values": {"host_band_gap_eV": 2.73, "stable_charges": [0, -1], "further_charges_may_be_stable": true, "transition_levels": [{"charges": "0/-1", "above_valence_band_eV": null, "below_conduction_band_eV": null}]}, "structure": {"cell": {"a": 5.716}, "sites": [["Ca", "3c", 0, 0.5, 0.5], ["As", "1b", 0.5, 0.5, 0.5], ["Cl", "3d", 0.5, 0, 0]], "relaxed_in": "r²SCAN+rVV10", "starting_structure": "a calculated one from the Materials Project"}, "ground_state": {"method": "r²SCAN+rVV10", "program": "our DFT code", "energy_above_hull_meV_per_atom": 0, "magnetic_order": "none"}, "notes_on_the_results": {"notes": ["Charges from +1 to −1 were calculated, in a supercell of 56 atoms whose images lie 11.4 Å apart. There, at one k-point, VASP relaxed six defect structures with PBEsol, and then, with r²SCAN+rVV10, the best at each charge that the defect held. A relaxation stops, often at its first step in the second functional, once it is predicted to gain under 4 meV more in the first or 8 meV in the second, and that gain is counted. One that runs out of steps may have up to 50 meV left. The size correction (after Kumagai and Oba) uses a static permittivity of 9.4.", "VASP then ran HSE06 on two of the defect's structures and on the perfect cell, with the atoms held. Those are the states that were stable in r²SCAN or might become so, and the hybrid hasn't tested any other charge. The valence-band top is the perfect cell's highest level, moved by r²SCAN's step from its k-point to the true top, and the gap of 2.7 eV is HSE06's by our DFT code.", "As the Fermi level rises through the gap, the defect's charge goes from 0 to −1. (0/−1) isn't settled: at a charge of 0, the study in r²SCAN traps its hole, and the hybrid binds it less than that study does, and by under 0.6 eV if at all, on a structure from that study. It isn't known whether the defect can turn positive.", "Counting from the valence-band top, the study from r²SCAN+rVV10's energies, in the same gap, has (0/−1) at 0.58 eV.", "At a charge of −1, it has 2 As at 2.80 Å and 4 Cl at 2.89 to 3.02 Å, where Ca had 2 As at 2.86 Å and 4 Cl at 2.86 Å.", "The study in r²SCAN traps a hole 0.58 eV from the valence-band top, at a charge of 0. Methods can differ by half an eV or more on such a carrier, even on one structure.", "These further numbers aren't settled. A state at a charge of 0 isn't counted, since a carrier is bound less than in the study in r²SCAN. If it is counted, then by HSE06's own states, at 0 and −1, (0/−1) lies 0.16 eV above the valence-band top.", "No starting structure put a second hole into the first one's distortion, so a state with two may lie lower than any here, which would deepen its level or add one.", "HSE06 often makes so wide a gap too narrow, by a few tenths of an eV or, in the widest, by over 2 eV, so levels may lie further from one edge or both than is given, and one just inside the true gap may be missed."]}, "run_times": {"this_property": ["Our DFT code, r²SCAN single point, 2 runs (7 atoms): 3 s (54 k-points) and 5 s (256 k-points) on 4 vCPUs (Intel Xeon).", "Our DFT code, r²SCAN single point with band energies, 3 runs (7 atoms): from 3 s (54 k-points, bands at 3 k-points) to 6 s (54 k-points, bands at 36 k-points) on 4 vCPUs (Intel Xeon), summing to 13 s.", "Our DFT code, HSE06 single point (7 atoms, 54 k-points): 40 s on 16 vCPUs (Intel Xeon).", "Our DFT code, r²SCAN DFPT Γ-point phonons, permittivity and Born charges with their ground state (7 atoms, 5×5×5 k-mesh, 6×6×6 k-mesh for the field's response in a reduced basis): 52 s on 16 vCPUs (Intel Xeon).", "pydefect, finite-size charge corrections, 12 runs: 2 to 3 s each on 4 vCPUs (AMD EPYC), summing to 27 s.", "Its runs, timed or not, include those on the perfect crystal, and the semilocal search for the defect's structures."]}}